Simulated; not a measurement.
{"formula": "Cs2ZrTe3", "space_group": "Cmcm", "property": "band gap under pressure", "method": {"name": "r²SCAN+rVV10, from cells of slightly less and more volume with the shape and atoms relaxed, at 0 K", "program": "dft", "known_error": "In our tests of r²SCAN on nine mostly stiff crystals without moments, the gap's dE/d ln V was on average 1.0 eV from the measured one and its dE/dP 7 meV per GPa, though a soft crystal's error per GPa can be many times that."}, "notes": ["The slopes leave out spin–orbit coupling, which can change them.", "The remaining notes are on the crystal's structure and ground state.", "Without spin–orbit coupling, a narrow gap in r²SCAN+rVV10 of a compound of Sb, Te, Hg or Tl can be too wide as well as too narrow."], "structure": {"cell": {"a": 13.583, "b": 10.217, "c": 7.634}, "sites": [["Cs", "8g", 0.1506, 0.1705, 0.25], ["Zr", "4c", 0, 0.582, 0.25], ["Te", "4c", 0, 0.8465, 0.25], ["Te", "8e", 0.3551, 0, 0]], "relaxed_in": "r²SCAN+rVV10", "starting_structure": "a calculated one, made by putting other elements into a structure from the Materials Project or the Crystallography Open Database and relaxing it with the learned potential PET-OMat"}, "values": {"gap_slope_with_pressure_meV_per_GPa": -124, "gap_slope_with_log_volume_eV": 2.02, "least_direct_gap_slope_with_log_volume_eV": 2.02, "hydrostatic_bulk_modulus_GPa": 16.4}, "ground_state": {"method": "r²SCAN+rVV10", "program": "dft", "energy_above_hull_meV_per_atom": 0, "band_gap_eV": 0.98, "band_gap_with_spin_orbit_eV": 0.92, "magnetic_order": "none"}, "notes_on_the_results": {"notes": ["With 2% less and more volume (steps of 0.02 in ln V), and the shape and atoms relaxed, the pressure changes by +0.34 and −0.31 GPa, which is a bulk modulus of 16.4 GPa. Each 1% of volume changes a by 0.58%, b by 0.18% and c by 0.24%.", "The r²SCAN+rVV10 gap changes by −40 meV when squeezed and by +41 meV when stretched, so dE/d ln V is 2.02 eV and dE/dP is −123.8 meV per GPa.", "The gap stays direct, so the least direct gap has nearly the same slope."]}, "run_times": {"this_property": ["r²SCAN+rVV10 relaxation in a fixed cell, 6 runs (12 atoms, 105 k-points): from 14 s (1 step) to 64 s (5 steps) on 16 vCPUs (Intel Xeon), summing to 2.9 min.", "r²SCAN+rVV10 single point with band energies, 3 runs (12 atoms, bands at 32 k-points): from 10 s (48 k-points) to 14 s (3×3×3 k-mesh) on 16 vCPUs (Intel Xeon), summing to 37 s.", "Together these used 56 vCPU-minutes."]}}